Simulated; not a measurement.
{"formula": "La6MgZn2", "space_group": "Immm", "property": "plasma frequency and Fermi velocity", "method": {"name": "r²SCAN", "program": "The DFT code and BoltzTraP2 26.3.1", "known_error": "In our tests on 28 metals, its plasma frequencies missed the measured ones by 13% in the median and were mostly too high, most of all in the magnets Fe and FeSn, at 1.7 and 2.6 times the measured."}, "notes": ["BoltzTraP2 interpolated the bands from 3187 irreducible k-points. The sums over the Fermi surface are at 300 K, without spin–orbit coupling. The plasma frequency is Drude's, unscreened. All electrons are taken to have one mean free path λ, which isn't calculated. Correlations that make electrons heavier are left out."], "values": {"plasma_frequency_eV": 1.89, "rms_fermi_velocity_1e5_m_per_s": 1.85, "resistivity_times_mean_free_path_1e-16_ohm_m2": 27.7, "lowest_plasma_frequency_eV": 1.85, "highest_plasma_frequency_eV": 1.92, "resistivity_times_mean_free_path_along_best_axis_1e-16_ohm_m2": 26.1, "resistivity_times_mean_free_path_along_worst_axis_1e-16_ohm_m2": 29.0}, "structure": {"cell": {"a": 10.113, "b": 10.483, "c": 10.812}, "sites": [["La", "8l", 0, 0.2794, 0.3161], ["La", "8m", 0.2132, 0, 0.2439], ["La", "8n", 0.1862, 0.2715, 0], ["Mg", "2a", 0, 0, 0], ["Mg", "2c", 0.5, 0.5, 0], ["Zn", "4e", 0.37, 0, 0], ["Zn", "4j", 0.5, 0, 0.3827]], "relaxed_in": "r²SCAN", "starting_structure": "a calculated one from the Alexandria database"}, "ground_state": {"method": "r²SCAN", "program": "dft", "energy_above_hull_meV_per_atom": 62, "magnetic_order": "none"}, "notes_on_the_results": {"notes": ["The plasma frequency is 1.92 eV along c, 1.92 along a and 1.85 along b, with a root mean square of 1.89. On their own k-mesh, these sums have 1.28 states per eV and atom at the Fermi level.", "The resistivity times λ is 26.1 × 10⁻¹⁶ Ω m² along a, 28.1 along c and 29.0 along b, with a harmonic mean of 27.7."]}, "run_times": {"this_property": ["r²SCAN single point with band energies, 13 runs (18 atoms, 96 k-points): from 12 s (bands at 27 k-points) to 4.4 min (bands at 1,062 k-points) on 16 vCPUs, summing to 24 min.", "BoltzTraP2, band interpolation and Boltzmann transport, 5 runs (18 atoms): from 3 s (16 bands, 74 irreducible k-points) to 10 s (16 bands, 1,166 irreducible k-points) on 4 vCPUs, summing to 26 s.", "BoltzTraP2, band interpolation and Boltzmann transport (18 atoms, 16 bands, 3,187 irreducible k-points): 37 s on 32 vCPUs (AMD EPYC).", "Together these used 6.8 vCPU-hours."]}}